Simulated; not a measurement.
{"formula": "ZrTiO4", "space_group": "P2/c", "property": "refractive index and optical absorption", "method": {"name": "r²SCAN by independent particles, moved to HSE06's gap, without excitons, local fields, phonons or spin–orbit coupling", "program": "dft", "known_error": "In our tests on 54 crystals with direct gaps over 1.2 eV, it missed the refractive index measured below the gap by 3% on average, while Abbe numbers were about a quarter too high, and absorption near the edge was often only half the measured."}, "notes": ["The onsets share the error of HSE06's gap. In our tests on 35 oxides of early transition metals to which it gave over 4 eV, HSE06's gap was always wider than the measured one, mostly an edge of absorption, by 1.0 eV on average.", "The remaining notes are on the crystal's structure and ground state.", "In a wide-gap oxide of Ti, V, Nb, Ta, Mo or W, the gap in r²SCAN is typically 0 to 15% below the measured edge of absorption, by our tests."], "structure": {"cell": {"a": 4.9, "b": 5.188, "c": 5.046, "beta": 97.33}, "sites": [["Zr", "2e", 0, 0.2369, 0.25], ["Ti", "2f", 0.5, 0.6947, 0.25], ["O", "4g", 0.239, 0.0778, 0.5913], ["O", "4g", 0.256, 0.4354, 0.9944]], "relaxed_in": "r²SCAN", "starting_structure": "a calculated one from the Alexandria database"}, "values": {"refractive_index_at_long_wavelengths": 2.25, "electronic_permittivity": 5.06, "refractive_index_at_589_nm": 2.31, "refractive_index_at_589_nm_by_polarisation": {"at 18° from c": 2.26, "along b": 2.26, "at 25° from a": 2.4}, "birefringence_at_long_wavelengths": 0.121, "birefringence_at_589_nm": 0.134, "abbe_number": 31, "onset_of_direct_absorption_at_1_per_μm_eV": 5.1, "onset_above_band_gap_eV": 0.35, "onset_of_direct_absorption_at_10_per_μm_eV": 5.22, "direct_absorption_at_589_nm_per_μm": 0, "efficiency_of_an_ideal_solar_cell_0.5_μm_thick_by_direct_absorption_percent": 0.0}, "measured": ["Measured on ZrTiO4 (Pbcn): refractive index 2.2 (film, at 500 nm)."], "ground_state": {"method": "r²SCAN", "program": "dft", "energy_above_hull_meV_per_atom": 5, "magnetic_order": "none"}, "notes_on_the_results": {"notes": ["Every transition is moved up by 1.28 eV, which makes the least direct gap 5.08 eV, as in HSE06. The band gap in HSE06 is 4.75 eV, and without phonons nothing is absorbed between the two.", "The transition across r²SCAN's least direct gap, at Γ, is weak: its Kane energy 2|p|²/m is 0.29 eV, as a mean over polarisations. That is summed over the 2 transitions within about 0.03 eV of the lowest. The first transition at that point whose mean Kane energy is 1 eV or more lies 0.51 eV higher.", "Some polarisation reaches 1 per μm at 5.08 eV, and at 5.17 eV all of them do, a spread of 0.09 eV.", "Up to 12 eV, the mean ε₂, smoothed, has peaks of 6.7 at 6.2 eV and 8.3 at 9.0 eV."]}, "run_times": {"this_property": ["HSE06 single point with band energies (12 atoms, 40 k-points, bands at 6 k-points): 32 s on 16 vCPUs (AMD EPYC).", "r²SCAN single point with independent-particle optics, 2 runs (12 atoms, 126 k-points): 7 s (1 k-point for the optics, 40 empty bands) and 4.2 min (51 empty bands) on 4 vCPUs (AMD EPYC).", "Together these used 26 vCPU-minutes."]}}